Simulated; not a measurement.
{"material": "amorphous As₃₃Se₅₃S₁₄", "nominal_atomic_percent": {"As": 33.0, "S": 14.0, "Se": 53.0}, "how_its_cells_were_made": "A learned potential (a NEP) cooled 6 melts of about 100 atoms (starting temperature 1200 K) at 0.7 K/ps, under 0.3 GPa, and another, PET-MAD, annealed them. VASP, in r²SCAN+rVV10 without spin, then relaxed each glass's atoms and volume at 0 K. The melts were cooled under a load, which was chosen to bring six trial glasses near their measured densities. So fast a quench leaves more disorder than a real glass has, and the composition may really crystallise or unmix.", "cell": "Number 2 of 6. One cell's values scatter about the glass's.", "atoms_in_the_cell": {"As": 34, "S": 14, "Se": 54}, "structure": {"method": "A learned potential's quench, last relaxed in r²SCAN+rVV10 by our DFT code.", "cubic_cell_side_angstrom": 14.221, "positions_angstrom": {"As": [[1.0, 1.45, 12.45], [12.63, 12.94, 1.73], [11.6, 3.59, 0.32], [2.76, 4.61, 10.07], [7.89, 4.03, 7.87], [12.85, 6.58, 5.34], [8.06, 9.07, 4.84], [7.45, 13.91, 6.14], [6.93, 11.8, 12.35], [3.94, 3.21, 13.98], [2.96, 2.16, 4.62], [13.5, 6.81, 9.46], [4.51, 13.36, 10.38], [5.82, 9.08, 0.03], [0.88, 8.86, 4.57], [10.58, 10.9, 7.86], [4.03, 8.09, 11.63], [0.27, 0.33, 9.27], [0.47, 3.95, 13.95], [9.31, 1.23, 8.88], [13.91, 1.03, 5.48], [11.26, 4.35, 9.96], [3.22, 11.2, 3.6], [12.64, 10.94, 12.61], [2.72, 8.63, 8.43], [12.01, 12.66, 5.22], [0.76, 4.82, 3.05], [13.5, 11.58, 9.0], [4.27, 5.65, 7.15], [8.17, 1.51, 4.59], [9.87, 7.28, 7.59], [4.59, 7.84, 3.42], [9.33, 11.73, 0.51], [8.51, 6.88, 1.87]], "S": [[11.43, 12.16, 9.66], [3.89, 12.8, 5.12], [7.23, 2.09, 9.01], [2.19, 0.3, 7.98], [8.55, 9.04, 2.59], [3.92, 13.77, 12.51], [10.75, 13.52, 0.62], [12.65, 9.92, 7.65], [0.66, 7.23, 6.14], [12.73, 5.04, 8.27], [13.2, 0.4, 12.91], [12.54, 8.72, 13.0], [3.93, 7.85, 6.68], [9.11, 13.59, 7.67]], "Se": [[1.78, 13.39, 12.13], [2.15, 4.6, 7.75], [2.54, 5.22, 14.15], [13.93, 11.38, 0.39], [2.06, 10.68, 7.38], [7.29, 6.73, 5.08], [5.27, 7.02, 1.26], [5.1, 3.13, 11.77], [4.36, 9.67, 9.84], [11.75, 0.72, 4.4], [4.88, 5.79, 9.48], [9.97, 4.14, 12.8], [5.32, 10.15, 3.14], [11.14, 8.85, 0.48], [0.21, 12.9, 5.2], [9.22, 7.68, 13.87], [13.31, 4.29, 4.68], [9.23, 5.67, 5.85], [1.03, 6.02, 11.03], [2.41, 0.15, 1.74], [2.88, 4.54, 4.26], [3.6, 12.37, 1.54], [4.25, 11.55, 6.85], [0.48, 2.72, 1.85], [6.36, 7.83, 12.25], [11.75, 11.3, 3.26], [12.82, 0.95, 7.66], [4.08, 1.62, 2.56], [0.18, 10.48, 11.02], [9.83, 2.84, 7.09], [13.25, 7.89, 3.34], [6.11, 3.93, 0.6], [12.98, 5.55, 0.45], [0.44, 2.48, 10.34], [9.71, 1.78, 12.55], [6.5, 3.21, 4.9], [6.93, 14.08, 3.23], [7.8, 8.38, 8.11], [9.06, 5.37, 9.59], [9.3, 11.35, 12.33], [2.27, 7.9, 2.82], [10.25, 3.92, 2.32], [11.81, 6.35, 11.16], [11.62, 0.94, 11.45], [10.64, 6.17, 2.75], [8.5, 12.64, 4.35], [9.28, 9.59, 9.51], [6.85, 13.79, 10.93], [4.82, 2.17, 6.18], [10.31, 8.89, 5.62], [7.2, 12.89, 0.27], [3.67, 9.72, 13.41], [3.69, 1.2, 9.34], [6.53, 2.04, 13.36]]}}, "density": {"method": "The volume that VASP's r²SCAN+rVV10 gave after the learned potential's quench.", "known_error": "It was about 4% under the measured density in 32 chalcogenide glasses and films.", "g_per_cm3": 4.19}, "thermal_conductivity": {"method": "Calculated by the harmonic theory of Allen and Feldman, in r²SCAN+rVV10 without spin, by our plane-wave PAW DFT code. That relaxed the cell's atoms again at its volume, to 0.003 eV/Å, and found its force constants by perturbation theory, at 300 eV and Γ. They were interpolated to 4×4×4 wavevectors, with the long-ranged forces of the Born charges. A mode's diffusivity sums its couplings to the others by the heat flux, and we gave that sum's delta function a Gaussian's standard deviation of 0.41 meV, which is four spacings of the lower half of the modes. The modes have Bose–Einstein statistics, and the structure is frozen at every temperature. Anharmonicity, the long free paths of sound waves, any electrons' heat and a film's interfaces are left out.", "known_error": "It usually reads low, and it failed its check on changes. For about 35 chalcogenide glasses and films at room temperature, it gave a median of about 0.75 of the measured value, and 0.6 to 1.15 for eight in ten. Most bulk selenides read about 0.7, as did Ge₂Sb₂Te₅, the best-measured film, while one laboratory's films and two Te-rich glasses mostly read high. It followed the changes among bulk Ge–Ga–Se glasses, but among like tellurides it did worse than assuming none. Other temperatures are unchecked, and many such glasses soften or crystallise below 600 K.", "at_300_k_w_per_m_k": 0.14, "along_x_y_and_z_at_300_k_w_per_m_k": [0.127, 0.135, 0.159], "by_temperature_w_per_m_k": {"100 K": 0.126, "150 K": 0.134, "200 K": 0.138, "250 K": 0.139, "300 K": 0.14, "400 K": 0.141, "500 K": 0.142, "600 K": 0.142}}, "dielectric_response": {"method": "Perturbation theory in r²SCAN+rVV10 by our DFT code, on one shifted k-point, with the ions' part from the harmonic modes at Γ. One soft mode can dominate that part in a cell.", "known_error": "These weren't checked against measurements, and defect levels in a quenched cell's gap can inflate them. In 99 chalcogenide cells the electronic constant was a median 6% above that of a method in VASP, and the static one 9%.", "electronic_dielectric_constant": 7.85, "static_dielectric_constant": 11.3, "mean_born_charges_e": {"As": 1.85, "S": -1.27, "Se": -0.84}}, "run_times": ["r²SCAN+rVV10 relaxation, perturbation theory with a field and Allen–Feldman sums in our DFT code (102 atoms): 1,154 s on 16 vCPUs (AMD EPYC)."]}